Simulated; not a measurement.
{"formula": "Pb3O2(SO4)", "space_group": "P2_1/m", "property": "infrared spectrum", "method": {"name": "r²SCAN+rVV10, from the harmonic vibrations at Γ and the Born charges, with the response to a field in r²SCAN", "program": "dft", "known_error": "In our tests of r²SCAN on 200 measured infrared and Raman lines of 41 crystals, half of the frequencies were within 1.6% and nine in ten within 7%, soft ones worst, but no intensity was compared with a measurement."}, "notes": ["By symmetry, the optical modes are 18Ag + 12Bg, seen in Raman spectra alone; and 11Au + 16Bu, seen in infrared spectra alone.", "Only a few kinds of bond are examined in naming a mode's motion, so it may also stretch others.", "The lines are at their harmonic, transverse frequencies. Stability away from Γ wasn't calculated. Intensities are areas, averaged over directions and for a mole of the formula as it's written. A relative one has the largest as 100, and is null where symmetry forbids the line. Brackets give the direction of the field that is absorbed. Only the main shares of the kinetic energy are given.", "The values leave out spin–orbit coupling.", "The remaining notes are on the crystal's structure and ground state.", "The gap in r²SCAN+rVV10 is typically 20 to 30% too narrow, by our tests.", "With spin–orbit coupling a gap in r²SCAN+rVV10 is usually too narrow, so it needn't be nearer the real one than the gap without."], "caution": "Some of these results are doubtful; see the notes after them.", "values": {"infrared_active_lines": 27, "strongest_line_cm-1": 1137, "its_intensity_km_per_mol": 1253, "total_intensity_km_per_mol": 7763, "highest_polar_longitudinal_frequency_cm-1": 1182, "lines": [{"frequency_cm-1": 32, "symmetry": "Bg", "relative_intensity": null, "raman_active": true, "kinetic_energy": "O 51%, Pb 41%"}, {"frequency_cm-1": 40, "symmetry": "Ag", "relative_intensity": null, "raman_active": true, "kinetic_energy": "Pb 96%"}, {"frequency_cm-1": 45, "symmetry": "Au (∥ b)", "relative_intensity": 5, "raman_active": false, "kinetic_energy": "O 71%, Pb 16%"}, {"frequency_cm-1": 52, "symmetry": "Bu (⊥ b)", "relative_intensity": 0, "raman_active": false, "kinetic_energy": "Pb 97%"}, {"frequency_cm-1": 59, "symmetry": "Bg", "relative_intensity": null, "raman_active": true, "kinetic_energy": "Pb 64%, O 29%"}, {"frequency_cm-1": 63, "symmetry": "Ag", "relative_intensity": null, "raman_active": true, "kinetic_energy": "Pb 92%"}, {"frequency_cm-1": 65, "symmetry": "Ag", "relative_intensity": null, "raman_active": true, "kinetic_energy": "Pb 94%"}, {"frequency_cm-1": 72, "symmetry": "Au (∥ b)", "relative_intensity": 0, "raman_active": false, "kinetic_energy": "Pb 94%"}, {"frequency_cm-1": 73, "symmetry": "Bu (⊥ b)", "relative_intensity": 2, "raman_active": false, "kinetic_energy": "Pb 86%"}, {"frequency_cm-1": 74, "symmetry": "Bg", "relative_intensity": null, "raman_active": true, "kinetic_energy": "Pb 81%"}, {"frequency_cm-1": 83, "symmetry": "Ag", "relative_intensity": null, "raman_active": true, "kinetic_energy": "Pb 54%, O 36%"}, {"frequency_cm-1": 86, "symmetry": "Bu (⊥ b)", "relative_intensity": 14, "raman_active": false, "kinetic_energy": "O 51%, Pb 29%, S 20%", "motion": "shifts SO₄ groups"}, {"frequency_cm-1": 92, "symmetry": "Au (∥ b)", "relative_intensity": 8, "raman_active": false, "kinetic_energy": "O 50%, Pb 39%"}, {"frequency_cm-1": 92, "symmetry": "Ag", "relative_intensity": null, "raman_active": true, "kinetic_energy": "Pb 89%"}, {"frequency_cm-1": 93, "symmetry": "Bg", "relative_intensity": null, "raman_active": true, "kinetic_energy": "O 69%, Pb 19%"}, {"frequency_cm-1": 94, "symmetry": "Ag", "relative_intensity": null, "raman_active": true, "kinetic_energy": "Pb 62%, O 28%"}, {"frequency_cm-1": 100, "symmetry": "Au (∥ b)", "relative_intensity": 7, "raman_active": false, "kinetic_energy": "O 82%", "motion": "turns SO₄ groups"}, {"frequency_cm-1": 105, "symmetry": "Bu (⊥ b)", "relative_intensity": 8, "raman_active": false, "kinetic_energy": "O 48%, Pb 43%"}, {"frequency_cm-1": 107, "symmetry": "Au (∥ b)", "relative_intensity": 1, "raman_active": false, "kinetic_energy": "O 53%, Pb 46%"}, {"frequency_cm-1": 118, "symmetry": "Ag", "relative_intensity": null, "raman_active": true, "kinetic_energy": "O 85%", "motion": "turns SO₄ groups"}, {"frequency_cm-1": 120, "symmetry": "Bu (⊥ b)", "relative_intensity": 18, "raman_active": false, "kinetic_energy": "Pb 51%, O 35%"}, {"frequency_cm-1": 131, "symmetry": "Bg", "relative_intensity": null, "raman_active": true, "kinetic_energy": "Pb 83%, O 17%"}, {"frequency_cm-1": 135, "symmetry": "Bu (⊥ b)", "relative_intensity": 3, "raman_active": false, "kinetic_energy": "O 75%, Pb 19%", "motion": "turns SO₄ groups"}, {"frequency_cm-1": 143, "symmetry": "Ag", "relative_intensity": null, "raman_active": true, "kinetic_energy": "Pb 55%, O 31%"}, {"frequency_cm-1": 146, "symmetry": "Bg", "relative_intensity": null, "raman_active": true, "kinetic_energy": "O 93%", "motion": "turns SO₄ groups"}, {"frequency_cm-1": 151, "symmetry": "Bu (⊥ b)", "relative_intensity": 0, "raman_active": false, "kinetic_energy": "Pb 97%"}, {"frequency_cm-1": 156, "symmetry": "Ag", "relative_intensity": null, "raman_active": true, "kinetic_energy": "Pb 43%, O 41%, S 16%"}, {"frequency_cm-1": 224, "symmetry": "Au (∥ b)", "relative_intensity": 39, "raman_active": false, "kinetic_energy": "O 97%", "motion": "stretches Pb–O"}, {"frequency_cm-1": 276, "symmetry": "Bg", "relative_intensity": null, "raman_active": true, "kinetic_energy": "O 98%", "motion": "stretches Pb–O"}, {"frequency_cm-1": 286, "symmetry": "Au (∥ b)", "relative_intensity": 4, "raman_active": false, "kinetic_energy": "O 98%", "motion": "stretches Pb–O"}, {"frequency_cm-1": 316, "symmetry": "Ag", "relative_intensity": null, "raman_active": true, "kinetic_energy": "O 96%", "motion": "stretches Pb–O"}, {"frequency_cm-1": 328, "symmetry": "Bu (⊥ b)", "relative_intensity": 55, "raman_active": false, "kinetic_energy": "O 95%", "motion": "stretches Pb–O"}, {"frequency_cm-1": 354, "symmetry": "Bg", "relative_intensity": null, "raman_active": true, "kinetic_energy": "O 99%", "motion": "stretches Pb–O"}, {"frequency_cm-1": 390, "symmetry": "Au (∥ b)", "relative_intensity": 68, "raman_active": false, "kinetic_energy": "O 97%", "motion": "stretches Pb–O"}, {"frequency_cm-1": 402, "symmetry": "Bg", "relative_intensity": null, "raman_active": true, "kinetic_energy": "O 97%", "motion": "stretches Pb–O"}, {"frequency_cm-1": 410, "symmetry": "Bu (⊥ b)", "relative_intensity": 53, "raman_active": false, "kinetic_energy": "O 95%", "motion": "stretches Pb–O"}, {"frequency_cm-1": 418, "symmetry": "Au (∥ b)", "relative_intensity": 0, "raman_active": false, "kinetic_energy": "O 100%", "motion": "bends SO₄ groups"}, {"frequency_cm-1": 427, "symmetry": "Bg", "relative_intensity": null, "raman_active": true, "kinetic_energy": "O 100%", "motion": "bends SO₄ groups"}, {"frequency_cm-1": 429, "symmetry": "Ag", "relative_intensity": null, "raman_active": true, "kinetic_energy": "O 97%", "motion": "stretches Pb–O"}, {"frequency_cm-1": 449, "symmetry": "Ag", "relative_intensity": null, "raman_active": true, "kinetic_energy": "O 99%", "motion": "bends SO₄ groups"}, {"frequency_cm-1": 453, "symmetry": "Bu (⊥ b)", "relative_intensity": 2, "raman_active": false, "kinetic_energy": "O 100%", "motion": "bends SO₄ groups"}, {"frequency_cm-1": 513, "symmetry": "Ag", "relative_intensity": null, "raman_active": true, "kinetic_energy": "O 95%", "motion": "stretches Pb–O"}, {"frequency_cm-1": 515, "symmetry": "Bu (⊥ b)", "relative_intensity": 20, "raman_active": false, "kinetic_energy": "O 98%", "motion": "stretches Pb–O"}, {"frequency_cm-1": 584, "symmetry": "Au (∥ b)", "relative_intensity": 8, "raman_active": false, "kinetic_energy": "O 77%, S 23%", "motion": "bends SO₄ groups"}, {"frequency_cm-1": 587, "symmetry": "Bg", "relative_intensity": null, "raman_active": true, "kinetic_energy": "O 77%, S 23%", "motion": "bends SO₄ groups"}, {"frequency_cm-1": 587, "symmetry": "Bu (⊥ b)", "relative_intensity": 9, "raman_active": false, "kinetic_energy": "O 77%, S 23%", "motion": "bends SO₄ groups"}, {"frequency_cm-1": 594, "symmetry": "Ag", "relative_intensity": null, "raman_active": true, "kinetic_energy": "O 79%, S 20%", "motion": "bends SO₄ groups"}, {"frequency_cm-1": 598, "symmetry": "Bu (⊥ b)", "relative_intensity": 14, "raman_active": false, "kinetic_energy": "O 75%, S 25%", "motion": "bends SO₄ groups"}, {"frequency_cm-1": 600, "symmetry": "Ag", "relative_intensity": null, "raman_active": true, "kinetic_energy": "O 77%, S 23%", "motion": "bends SO₄ groups"}, {"frequency_cm-1": 956, "symmetry": "Bu (⊥ b)", "relative_intensity": 12, "raman_active": false, "kinetic_energy": "O 95%", "motion": "stretches S–O"}, {"frequency_cm-1": 958, "symmetry": "Ag", "relative_intensity": null, "raman_active": true, "kinetic_energy": "O 95%", "motion": "stretches S–O"}, {"frequency_cm-1": 1027, "symmetry": "Ag", "relative_intensity": null, "raman_active": true, "kinetic_energy": "O 59%, S 41%", "motion": "stretches S–O antisymmetrically"}, {"frequency_cm-1": 1034, "symmetry": "Bu (⊥ b)", "relative_intensity": 87, "raman_active": false, "kinetic_energy": "O 60%, S 40%", "motion": "stretches S–O antisymmetrically"}, {"frequency_cm-1": 1049, "symmetry": "Au (∥ b)", "relative_intensity": 79, "raman_active": false, "kinetic_energy": "O 56%, S 44%", "motion": "stretches S–O antisymmetrically"}, {"frequency_cm-1": 1063, "symmetry": "Bg", "relative_intensity": null, "raman_active": true, "kinetic_energy": "O 55%, S 45%", "motion": "stretches S–O antisymmetrically"}, {"frequency_cm-1": 1137, "symmetry": "Bu (⊥ b)", "relative_intensity": 100, "raman_active": false, "kinetic_energy": "O 55%, S 45%", "motion": "stretches S–O antisymmetrically"}, {"frequency_cm-1": 1139, "symmetry": "Ag", "relative_intensity": null, "raman_active": true, "kinetic_energy": "O 55%, S 45%", "motion": "stretches S–O antisymmetrically"}]}, "structure": {"cell": {"a": 7.12, "b": 5.747, "c": 7.996, "beta": 101.55}, "sites": [["Pb", "2e", 0.0829, 0.25, 0.373], ["Pb", "2e", 0.225, 0.25, 0.8473], ["Pb", "2e", 0.6035, 0.25, 0.4166], ["S", "2e", 0.6993, 0.25, 0.859], ["O", "2e", 0.8216, 0.25, 0.726], ["O", "2e", 0.8241, 0.25, 0.0294], ["O", "4f", 0.1762, 0.0011, 0.6198], ["O", "4f", 0.4267, 0.5412, 0.1653]], "relaxed_in": "r²SCAN+rVV10", "starting_structure": "a measured one from the Crystallography Open Database"}, "ground_state": {"method": "r²SCAN+rVV10", "program": "dft", "energy_above_hull_meV_per_atom": 4, "magnetic_order": "none"}, "notes_on_the_results": {"notes": ["The second strongest line, at 1034 cm⁻¹, is 87% as strong as the strongest, so a small error could make them change places.", "The Born charges, as means over directions and each element's atoms, are 3.00 for Pb, 4.05 for S and −2.18 for O. A line's dipole needn't follow from the mean Born charges, since their principal values run from 2.07 to 3.52 for Pb and from −3.45 to −1.15 for O."]}, "run_times": {"this_property": ["r²SCAN+rVV10 finite-difference Γ-point phonons with their ground state (20 atoms, 36 k-points): 2.3 min on 16 vCPUs (AMD EPYC).", "r²SCAN DFPT permittivity and Born charges with their ground state (20 atoms, 36 k-points, further k-points of its own for the field's response): 19 s on 16 vCPUs (AMD EPYC).", "Together these used 42 vCPU-minutes."]}}